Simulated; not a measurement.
{"formula": "BaPb2HgF8", "space_group": "Pmmm", "property": "relaxed structure and formation energy", "method": {"name": "r²SCAN", "program": "dft", "known_error": "On oxides and halides in our tests, it missed measured formation enthalpies by 0.07 eV per atom and volumes by 1% on average. Its competing phases and elements may have used any of our builds. Put on one zero, their energies agreed within 0.13 meV per atom in nine of ten, but about one magnetic run in fifty ended in another state."}, "notes": ["A learned potential took the relaxation's first steps, and DFT finished it. No distortion of lower symmetry was looked for, except any that an order of spins or orbitals brings, so the crystal may be unstable against one.", "The values with spin–orbit coupling rest on a further run, with no atom moved. All the others leave it out. In our tests on four compounds of Pb, formation energies lay 0.12 eV per atom below measured enthalpies on average without the coupling, and 0.03 below with it.", "The hull is built from a list of measured and predicted phases of these elements, in the same method. Most of those were relaxed by a learned potential and then loosely by DFT, which in a few left the potential's cell as it was.", "Without spin–orbit coupling, which lowers free atoms of Tl, Pb, Bi and Po, the cohesive energy is too high.", "A label such as F1 counts that element's sites, in the structure's order.", "The formation energy is relative to bcc Ba, fcc Pb, solid Hg and F₂ molecules.", "Our list of phases has no other structure of this formula, so none was compared.", "Without spin–orbit coupling, the gap in r²SCAN of a halide of Tl or Pb is typically about 10% too narrow."], "values": {"formation_energy_eV_per_atom": -2.72, "energy_above_hull_meV_per_atom": 12, "cohesive_energy_eV_per_atom": 3.98, "band_gap_eV": 3.04, "gap_is_direct": false, "least_direct_gap_eV": 3.06, "density_g_per_cm3": 7.33, "volume_Å3_per_atom": 17.08, "magnetic_order": "none", "formation_energy_with_spin_orbit_eV_per_atom": -2.65, "band_gap_with_spin_orbit_eV": 2.96, "least_direct_gap_with_spin_orbit_eV": 2.98, "dimensions_of_bonding": 3, "is_polar": false, "nearest_neighbours_Å": {"Hg–F": 2.38, "Pb–F": 2.49, "Ba–F": 2.61}, "neighbours": {"Ba": "8 F (4 at 2.61 and 4 at 2.69 Å) [BaF₈ cube]", "Pb": "8 F (2 at 2.49, 4 at 2.58 and 2 at 2.60 Å) [PbF₈ cube]", "Hg": "8 F (4 at 2.38 and 4 at 2.52 Å) [HgF₈ cube]", "F1": "2 Pb at 2.60 Å and 2 Ba at 2.61 Å", "F2": "2 Pb at 2.49 Å and 2 Hg at 2.52 Å", "F3": "1 Hg at 2.38 Å, 2 Pb at 2.58 Å and 1 Ba at 2.69 Å"}, "shortest_distances_of_other_pairs_Å": {"Pb–Pb": 3.9}, "lowest_mixture_of_other_formulas": [{"formula": "Ba2HgF6", "space_group": "P-3", "share_of_atoms": 0.375, "formation_energy_eV_per_atom": -3.334, "structure_is_from": "our own calculations"}, {"formula": "Pb2HgF6", "space_group": "P-3", "share_of_atoms": 0.375, "formation_energy_eV_per_atom": -2.248, "structure_is_from": "our own calculations"}, {"formula": "PbF2", "space_group": "Fm-3m", "share_of_atoms": 0.25, "formation_energy_eV_per_atom": -2.557, "structure_is_from": "the Materials Project"}], "energy_above_that_mixture_meV_per_atom": 12}, "structure": {"cell": {"a": 4.212, "b": 5.879, "c": 8.276}, "sites": [["Ba", "1a", 0, 0, 0], ["Pb", "2t", 0.5, 0.5, 0.2644], ["Hg", "1c", 0, 0, 0.5], ["F", "2o", 0.5, 0.262, 0], ["F", "2p", 0.5, 0.2368, 0.5], ["F", "4u", 0, 0.2479, 0.2727]], "relaxed_in": "r²SCAN", "before_relaxation": {"source": "a calculated one from the Alexandria database", "space_group": "Pmmm", "cell": {"a": 4.276, "b": 5.962, "c": 8.381}, "sites": [["Ba", "1a", 0, 0, 0], ["Pb", "2t", 0.5, 0.5, 0.2638], ["Hg", "1c", 0, 0, 0.5], ["F", "2o", 0.5, 0.2618, 0], ["F", "2p", 0.5, 0.2395, 0.5], ["F", "4u", 0, 0.249, 0.2713]]}}, "notes_on_the_results": {"notes": ["Through its 8 F, Ba shares edges with 2 Ba, 8 Pb and 2 Hg. Through its 8 F, Pb shares edges with 4 Ba, 4 Pb and 4 Hg. Through its 8 F, Hg shares edges with 2 Ba, 8 Pb and 2 Hg.", "No moments survive from a start with parallel spins.", "The band gap is indirect, from the zone-boundary point k = (0.5, 0.5, 0.5) to the zone-boundary point k = (0, 0.5, 0). The least direct gap lies at the zone-boundary point k = (0, 0.5, 0). Here k is in the reciprocal axes of the conventional cell."]}, "run_times": {"relaxation_and_ground_state": ["The learned potential PET-MAD, first guess at the structure, which DFT may not use (12 atoms): 14 s on 4 vCPUs (Intel Xeon).", "r²SCAN single point, 2 runs (12 atoms): 5 s (36 k-points) and 16 s (48 k-points, spin-polarised) on 4 vCPUs.", "r²SCAN relaxation (12 atoms, 48 k-points, 7 steps): 12 s on 4 vCPUs (AMD EPYC).", "r²SCAN relaxation (12 atoms, 200 k-points, 2 steps): 10 s on 16 vCPUs (Intel Xeon).", "r²SCAN single point with band energies, 2 runs (12 atoms, 48 k-points): 7 s (bands at 20 k-points) and 22 s (bands at 82 k-points) on 4 vCPUs.", "r²SCAN+SOC single point with band energies (12 atoms, 36 k-points, bands at 13 k-points): 5 s on 16 vCPUs (AMD EPYC).", "Together these used 9.1 vCPU-minutes."]}}